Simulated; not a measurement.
{"formula": "Bi2Te2S", "space_group": "R-3m", "property": "band gap", "method": {"name": "HSE06, without phonons or spin–orbit coupling, but for the values that name the coupling", "program": "dft", "known_error": "In our tests on 56 compounds of Tl, Pb or Bi, HSE06 without spin–orbit coupling missed the measured gap by 0.5 eV on average, and was usually too wide."}, "notes": ["The change that spin–orbit coupling makes to the gap is from HSE06 made self-consistent with it.", "The gap with the coupling is the one to compare with measurement.", "In our tests on 16 gaps under 4 eV, HSE06 with the coupling was 0.2 eV narrower than measured on average, and it can be 1 eV narrower in an ionic crystal.", "The remaining notes are on the crystal's structure and ground state.", "The ground state's two gaps alone don't show whether spin–orbit coupling has inverted the bands."], "caution": "Some of these results are doubtful; see the notes after them.", "values": {"band_gap_eV": 0.78, "gap_type": "direct", "valence_top_at": "Γ", "conduction_bottom_at": "Γ", "least_direct_gap_eV": 0.78, "band_gap_with_spin_orbit_eV": 0.17, "least_direct_gap_with_spin_orbit_eV": 0.17}, "measured": ["Measured: band gap 0.22 eV (polycrystal, from the Seebeck coefficient against temperature)."], "structure": {"cell": {"a": 4.256, "c": 30.54}, "sites": [["Bi", "6c", 0, 0, 0.3901], ["Te", "6c", 0, 0, 0.2185], ["S", "3a", 0, 0, 0]], "relaxed_in": "r²SCAN+rVV10", "starting_structure": "a measured one from the Crystallography Open Database"}, "ground_state": {"method": "r²SCAN+rVV10", "program": "dft", "energy_above_hull_meV_per_atom": 0, "band_gap_eV": 0.6, "band_gap_with_spin_orbit_eV": 0.19, "magnetic_order": "none"}, "notes_on_the_results": {"notes": ["In so narrow a gap the coupling may have inverted the bands, which this calculation doesn't check.", "The remaining notes are on the crystal's structure and ground state.", "Learned potentials relaxed some other structures of this formula and put them higher, and DFT didn't calculate them, so one may still be lower."]}, "run_times": {"this_property": ["HSE06 single point with band energies (5 atoms, 100 k-points, bands at 3 k-points): 44 s on 16 vCPUs (Intel Xeon).", "HSE06+SOC single point with band energies, 3 runs (5 atoms, 100 k-points): from 2.8 min (bands at 1 k-point) to 6.2 min (bands at 3 k-points) on 16 vCPUs (Intel Xeon), summing to 14 min.", "Together these used 3.9 vCPU-hours."]}}